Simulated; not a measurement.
{"formula": "Ba4Cu3Al", "space_group": "Pmm2", "property": "optical response and colour of a metal", "method": {"name": "r²SCAN", "program": "dft", "known_error": "In our tests on 21 metals, its reflectance near 633 nm missed the measured one by 4 percentage points in the median, but by 19 to 28 in copper, TiN and AuAl₂, and in an earlier test by 38 in VN."}, "notes": ["The spectrum is that of independent particles, without local fields or spin–orbit coupling. The free electrons' damping isn't calculated, but taken as 0.1 eV. The transitions between bands are smeared by 0.1 eV, and their lifetimes, which would smooth peaks and dips, are left out.", "A reflectance is a flat surface's at normal incidence, and the colour is that of its mirror reflection in daylight. They and ε are means over polarisations. The film is free-standing and has that mean ε, and the sunlight is AM1.5G. The sphere is far smaller than the wavelength, and a value for a range is a mean over photon energy. The dip is the lowest clear local minimum from 390 to 750 nm, and its place is only rough.", "r²SCAN puts the filled d bands of Cu too high, so any transitions from them begin too low, in a true metal by some tenths of an eV.", "The lowest plasmon is taken as the first energy at which ε₁ rises through zero with an ε₂ under 2, or under 5 if that zero is sharp. The strongest peak of energy loss can lie far higher. Over 8 eV ε₁ often grazes zero, so the plasmon can be many eV wide, and another zero could have counted. Its energy hasn't been tested against measurement."], "values": {"unscreened_plasma_energy_of_free_electrons_eV": 2.41, "least_unscreened_plasma_energy_over_polarisations_eV": 1.8, "polarisation_of_plasmon_and_onset": "along b", "lowest_plasmon_eV": 8.05, "interband_onset_eV": null, "reflectance_percent": {"450 nm": 43, "550 nm": 54, "633 nm": 54, "650 nm": 54}, "permittivity_at_633_nm": {"ε1": -1.6, "ε2": 15}, "dip_in_reflectance": {"wavelength_nm": 420, "reflectance_percent": 41}, "interband_ε2": {"0.5 eV": 49, "0.75 eV": 28, "1 eV": 19, "1.25 eV": 16, "1.5 eV": 16, "2 eV": 14, "3 eV": 7.9, "5 eV": 3.2}, "plasmonic_quality_−ε1/ε2_at_633_nm": 0.11, "colour_CIELAB": {"L*": 78, "a*": -3, "b*": 10, "C*": 10}, "sunlight_absorbed_by_an_opaque_piece_percent": 46, "daylight_through_a_10_nm_film_percent": 35, "width_of_hyperbolic_range_eV": 0.0, "absorption_of_a_small_sphere_in_water_um2_per_um3": {"400 to 700 nm": 27, "700 to 1350 nm": 7.1}, "mean_interband_ε2_from_800_to_2500_nm": 23}, "structure": {"cell": {"a": 5.095, "b": 4.65, "c": 11.153}, "sites": [["Ba", "1a", 0, 0, 0], ["Ba", "1b", 0, 0.5, 0.3028], ["Ba", "1c", 0.5, 0, 0.4855], ["Ba", "1d", 0.5, 0.5, 0.7776], ["Cu", "1a", 0, 0, 0.671], ["Cu", "1b", 0, 0.5, 0.5986], ["Cu", "1c", 0.5, 0, 0.1866], ["Al", "1d", 0.5, 0.5, 0.1071]], "relaxed_in": "r²SCAN", "starting_structure": "a guess, made by putting other elements into a known structure and scaling its cell"}, "ground_state": {"method": "r²SCAN", "program": "dft", "energy_above_hull_meV_per_atom": 101, "magnetic_order": "none"}, "notes_on_the_results": {"notes": ["The free electrons' plasma energy is 2.41 eV (2.4 along a, 2.9 along b and 1.8 along c). The plasmon is given for light polarised along b, where the crystal conducts best. With the transitions between bands, the lowest plasmon lies at 8.05 eV, where that polarisation's ε₁ rises through zero and ε₂, with the free electrons' part, is 0.80.", "For light polarised along b, the ε₂ of the transitions between bands is already over 1 at 0.3 eV, the lowest energy that is looked at, so no onset is given. A clear window, in which it stays under 1 just above the plasmon, is looked for only where the plasmon lies under 5 eV.", "At 633 nm, by axis, ε is −1.9 + 13i along a, −7.5 + 11i along b and 4.5 + 20i along c. Depending on the polarisation, it reflects 50% along a, 62% along b and 50% along c, a contrast of 12 points.", "The absorption of a small sphere of it in water has no strong, clear peak between 0.5 and 5 eV, but rises to 134 μm² per μm³ by 5 eV. The sphere's plasmon needs ε₁ near −3.5 and a small ε₂.", "From 0.31 eV to 2.13 eV, ε₁ is negative for one polarisation and positive for another, and that is the widest of several such stretches. But to count as hyperbolic it has to be larger in size than ε₂ in both, and no such range is 0.05 eV wide. Within that stretch it comes nearest at 1.24 eV, where ε is 3.2 + 15i along a, −16 + 18i along b and 10 + 17i along c."]}, "run_times": {"this_property": ["r²SCAN single point with independent-particle optics (8 atoms, 240 k-points, 120-point k-mesh for the optics, 143 bands, k·p interpolation between the k-points): 1.7 min on 4 vCPUs (AMD EPYC)."]}}